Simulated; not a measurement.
{"formula": "Y3GaO6", "space_group": "Cmc2_1", "property": "surface energy and band edges", "of": {"face": "(1 3 1)", "terminations": ["O, with O at 0.24 Å and YO at 0.42 Å beneath it as cut", "O, with 2 O at 0.13 Å beneath it as cut"]}, "method": {"name": "r²SCAN on a slab", "program": "dft"}, "notes": ["The cut breaks 16.3 Y–O (2.19 to 2.53 Å) and 1.1 Ga–O (1.87 Å) bonds per nm², for the two new faces together.", "The slab's two sides differ, so its energy and stress are their means, and any pair of numbers is in the order of the terminations.", "The slab is bare and stoichiometric. A learned potential (PET-OMat) chose its cut.", "The remaining notes are on the crystal's structure and ground state.", "The gap in r²SCAN is typically 20 to 30% too narrow, by our tests."], "caution": "Some of these results are doubtful; see the notes after them.", "structure": {"cell": {"a": 8.845, "b": 11.095, "c": 5.403}, "sites": [["Y", "4a", 0, 0.1023, 0], ["Y", "8b", 0.1933, 0.3946, 0.0467], ["Ga", "4a", 0, 0.3068, 0.5786], ["O", "4a", 0, 0.2849, 0.2421], ["O", "4a", 0, 0.4601, 0.7219], ["O", "8b", 0.1575, 0.2361, 0.7565], ["O", "8b", 0.1604, 0.0167, 0.2742]], "relaxed_in": "r²SCAN", "starting_structure": "a calculated one from the Materials Project", "slab": {"atoms": 120, "thickness_A": 17.3, "surface_cell": {"a": 8.92, "b": 10.36, "gamma": 96.2}}}, "values": {"mean_surface_energy_J_per_m2": null, "ionisation_energy_eV": null, "electron_affinity_eV": null}, "ground_state": {"method": "r²SCAN", "program": "dft", "energy_above_hull_meV_per_atom": 1, "magnetic_order": "none"}, "notes_on_the_results": {"notes": ["As cut, the slab has an electric field inside, from a polar cut or from charge that passes between its sides, and it wasn't relaxed. Another termination of this face needn't have one. Such a field tilts a slab's levels, and makes its energy depend on its thickness. So its figures are unreliable, and none is given as a value."], "on_the_method": {"known_error": "None applies, since it gives no value."}}, "run_times": {"this_property": ["The learned potential PET-OMat, first guess at the structure, which DFT may not use (20 atoms): 11 s on 4 vCPUs (Intel Xeon).", "The learned potential PET-OMat, screening and relaxations of candidate slabs, 4 runs (at most 128 atoms): from 82 s (1 face) to 7.1 min (13 faces) on 16 vCPUs, summing to 12 min.", "r²SCAN relaxation in a fixed cell, 4 runs (cell with vacuum): from 64 s (40 atoms, 9 k-points, 5 steps) to 3.5 min (60 atoms, 9 k-points, 7 steps) on 16 vCPUs (AMD EPYC), summing to 8.8 min.", "r²SCAN single point, 7 runs: from 20 s (40 atoms, 12 k-points, cell with vacuum) to 10 min (120 atoms, 6 k-points, cell with vacuum) on 16 vCPUs (AMD EPYC), summing to 22 min.", "r²SCAN single point, 7 runs: from 12 s (20 atoms, 48 k-points) to 88 s (40 atoms, 12 k-points, cell with vacuum) on 4 vCPUs, summing to 4.0 min.", "r²SCAN single point, 2 runs (120 atoms, cell with vacuum): 9.6 min (40 k-points) and 9.9 min (42 k-points) on 32 vCPUs (AMD EPYC).", "r²SCAN single point with band energies, 2 runs (60 atoms, 12 k-points, bands at 22 k-points, cell with vacuum): 91 s to 3.7 min each on 16 vCPUs (AMD EPYC).", "r²SCAN single point with band energies (20 atoms, 36 k-points, bands at 1 k-point): 11 s on 4 vCPUs (AMD EPYC).", "HSE06 single point with band energies (20 atoms, 36 k-points, bands at 1 k-point): 66 s on 16 vCPUs (Intel Xeon).", "HSE06 single point, 2 runs (40 atoms, 6 k-points, cell with vacuum): 6.1 to 6.5 min each on 16 vCPUs (AMD EPYC).", "Together these used 27 vCPU-hours.", "These runs were for 4 cuts of its faces together."]}}